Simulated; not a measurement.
{"formula": "Mg8AgAu2", "space_group": "C2/m", "property": "plasma frequency and Fermi velocity", "method": {"name": "r²SCAN", "program": "The DFT code and BoltzTraP2 26.3.1", "known_error": "In our tests on 28 metals, its plasma frequencies missed the measured ones by 13% in the median and were mostly too high, most of all in the magnets Fe and FeSn, at 1.7 and 2.6 times the measured."}, "notes": ["BoltzTraP2 interpolated the bands from 5713 irreducible k-points. The sums over the Fermi surface are at 300 K, without spin–orbit coupling. The plasma frequency is Drude's, unscreened. All electrons are taken to have one mean free path λ, which isn't calculated. Correlations that make electrons heavier are left out."], "structure": {"cell": {"a": 7.894, "b": 12.25, "c": 4.983, "beta": 107.28}, "sites": [["Mg", "4g", 0, 0.2305, 0], ["Mg", "4i", 0.3784, 0, 0.1932], ["Mg", "8j", 0.1969, 0.122, 0.5941], ["Ag", "2a", 0, 0, 0], ["Au", "4h", 0, 0.3109, 0.5]], "relaxed_in": "r²SCAN", "starting_structure": "a calculated one from the Alexandria database"}, "values": {"plasma_frequency_eV": 5.68, "rms_fermi_velocity_1e5_m_per_s": 9.03, "resistivity_times_mean_free_path_1e-16_ohm_m2": 14.6, "lowest_plasma_frequency_eV": 4.82, "highest_plasma_frequency_eV": 6.11, "resistivity_times_mean_free_path_along_best_axis_1e-16_ohm_m2": 12.5, "resistivity_times_mean_free_path_along_worst_axis_1e-16_ohm_m2": 19.7}, "ground_state": {"method": "r²SCAN", "program": "dft", "energy_above_hull_meV_per_atom": 94, "magnetic_order": "none"}, "notes_on_the_results": {"notes": ["The plasma frequency is 6.11 eV along b, 6.01 at 16° from c and 4.82 at 16° from the normal to the bc plane, with a root mean square of 5.68. On their own k-mesh, these sums have 0.32 states per eV and atom at the Fermi level.", "The resistivity times λ is 12.5 × 10⁻¹⁶ Ω m² along b, 13.4 at 19° from c and 19.7 at 19° from the normal to the bc plane, with a harmonic mean of 14.6."]}, "run_times": {"this_property": ["r²SCAN single point with band energies, 13 runs (11 atoms, 200 k-points): from 13 s (bands at 103 k-points) to 55 s (bands at 1,428 k-points) on 16 vCPUs (Intel Xeon), summing to 6.5 min.", "BoltzTraP2, band interpolation and Boltzmann transport, 4 runs (11 atoms): from 10 s (6 bands, 103 irreducible k-points) to 34 s (7 bands, 1,998 irreducible k-points) on 4 vCPUs (AMD EPYC), summing to 67 s.", "BoltzTraP2, band interpolation and Boltzmann transport (11 atoms, 7 bands, 5,713 irreducible k-points): 85 s on 32 vCPUs (AMD EPYC).", "Together these used 2.6 vCPU-hours."]}}